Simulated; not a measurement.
{"formula": "ZnBi", "space_group": "P6_3/mmc", "property": "plasma frequency and Fermi velocity", "method": {"name": "r²SCAN+rVV10", "program": "The DFT code and BoltzTraP2 26.3.1", "known_error": "In our tests on 28 metals, its plasma frequencies missed the measured ones by 13% in the median and were mostly too high, most of all in the magnets Fe and FeSn, at 1.7 and 2.6 times the measured."}, "notes": ["BoltzTraP2 interpolated the bands from 168 irreducible k-points. The sums over the Fermi surface are at 300 K, without spin–orbit coupling. The plasma frequency is Drude's, unscreened. All electrons are taken to have one mean free path λ, which isn't calculated. Correlations that make electrons heavier are left out."], "caution": "The crystal's structure or ground state is in some doubt; see the notes after the results.", "values": {"plasma_frequency_eV": 8.4, "rms_fermi_velocity_1e5_m_per_s": 13.7, "resistivity_times_mean_free_path_1e-16_ohm_m2": 9.99, "lowest_plasma_frequency_eV": 7.16, "highest_plasma_frequency_eV": 8.95, "resistivity_times_mean_free_path_along_best_axis_1e-16_ohm_m2": 9.13, "resistivity_times_mean_free_path_along_worst_axis_1e-16_ohm_m2": 12.3}, "structure": {"cell": {"a": 4.627, "c": 5.171}, "sites": [["Zn", "2a", 0, 0, 0], ["Bi", "2c", "1/3", "2/3", 0.25]], "relaxed_in": "r²SCAN+rVV10", "starting_structure": "a calculated one from the Alexandria database"}, "ground_state": {"method": "r²SCAN+rVV10", "program": "dft", "energy_above_hull_meV_per_atom": 127, "magnetic_order": "none"}, "notes_on_the_results": {"notes": ["The plasma frequency is 8.95 eV in the ab plane and 7.16 along c, with a root mean square of 8.40. On their own k-mesh, these sums have 0.35 states per eV and atom at the Fermi level.", "The resistivity times λ is 9.13 × 10⁻¹⁶ Ω m² in the ab plane and 12.3 along c, with a harmonic mean of 9.99.", "The remaining notes are on the crystal's structure and ground state.", "Another structure of this formula, one from the Materials Project in space group Pbca, lies 24 meV per atom below the crystal."]}, "run_times": {"this_property": ["r²SCAN+rVV10 single point with band energies, 3 runs (4 atoms, 648 k-points): from 6 s (bands at 168 k-points) to 20 s (bands at 320 k-points) on 4 vCPUs, summing to 35 s.", "BoltzTraP2, band interpolation and Boltzmann transport, 2 runs (4 atoms, 3 bands): 8 s (70 irreducible k-points) and 8 s (168 irreducible k-points) on 4 vCPUs (AMD EPYC).", "Together these used 3.4 vCPU-minutes."]}}